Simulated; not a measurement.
{"formula": "Y3ScO6", "space_group": "Cmc2_1", "property": "point defect", "of": {"defect": "interstitial H"}, "method": {"name": "r²SCAN supercell at one k-point, searched from several starting structures in PBEsol, corrected for its size, and set against HSE06's band edges", "program": "VASP 6.6.1, with our DFT code for the band edges and the permittivity, and pydefect 0.10.1 for the correction", "known_error": "Hydrogen's levels were 0.07 eV from measured ones on average in eight semiconductors, though in wide gaps it came out deep where a shallow state is also seen; formation energies were 0.5 eV off for Schottky and Frenkel pairs, nearly all in halides, and a like calculation of neutral oxygen vacancies was 0.8 eV off."}, "notes": ["Charges from +1 to −1 were calculated, in a supercell of 80 atoms whose images lie 10.5 Å apart. There, at one mean-value k-point, away from Γ, VASP relaxed eleven defect structures with PBEsol, and then, with r²SCAN, the best at each charge that the defect held. A relaxation stops, often at its first step in the second functional, once it is predicted to gain under 4 meV more in the first or 8 meV in the second, and that gain is counted. One that runs out of steps may have up to 50 meV left. The size correction (after Kumagai and Oba) uses a static permittivity of 14.4 to 17.9 by axis.", "Only its likeliest places were calculated, so a lower one may have been missed. Only the nearest neighbours are listed, so longer bonds may be left out. HSE06 often makes so wide a gap too narrow, by a few tenths of an eV or, in the widest, by over 2 eV, so levels may lie further from one edge or both than is given, and one just inside the true gap may be missed. The edges' error also passes into the formation energies of charged states, and of those with a shallow or localised carrier.", "The remaining notes are on the crystal's structure and ground state.", "The gap in r²SCAN is typically 20 to 30% too narrow, by our tests."], "caution": "Some of these results are doubtful; see the notes after them.", "values": {"host_band_gap_eV": 5.39, "stable_charges": [1, -1], "transition_levels": [{"charges": "+1/-1", "above_valence_band_eV": 3.35, "below_conduction_band_eV": 2.04}], "formation_energy_with_fermi_level_at_valence_band_top_eV": {"+1": -1.79, "-1": 4.91}, "formation_energy_with_fermi_level_in_mid_gap_eV": 0.91, "growth_for_these_energies": {"favours_the_defect": "most", "chemical_potentials_from_elements_at_0_K_eV": {"H": -0.71}, "in_equilibrium_with": ["H₂ gas at 1000 K and 1 bar"]}}, "structure": {"cell": {"a": 8.909, "b": 10.938, "c": 5.533}, "sites": [["Y", "4a", 0, 0.1028, 0], ["Y", "8b", 0.1998, 0.3874, 0.053], ["Sc", "4a", 0, 0.3388, 0.57], ["O", "4a", 0, 0.2775, 0.2254], ["O", "4a", 0, 0.4825, 0.8346], ["O", "8b", 0.1557, 0.2477, 0.7494], ["O", "8b", 0.1608, 0.0147, 0.2743]], "relaxed_in": "r²SCAN", "starting_structure": "a calculated one from the Alexandria database"}, "ground_state": {"method": "r²SCAN", "program": "our DFT code", "energy_above_hull_meV_per_atom": 66, "magnetic_order": "none"}, "notes_on_the_results": {"notes": ["Aligned by the mean electrostatic potential, HSE06's valence-band top lies 0.73 eV below r²SCAN's, and its conduction-band bottom 0.36 eV above r²SCAN's, whose gap is 4.30 eV with the supercell's settings. Unless it is said below, a deep level stays put while those edges move, so its depth changes by that edge's shift.", "The level (+1/−1) takes more than one electron at once (negative U), and there the charge 0 lies 1.37 eV higher with its electron self-trapped (and its self-interaction taken out).", "At a charge of +1, it has 1 O at 1.02 Å. At a charge of −1, it has 1 Sc at 1.88 Å, 2 Y at 2.19 Å and 1 O at 2.25 Å.", "These further numbers aren't settled. The distortion that traps the electron costs 0.69 eV, so that its light would peak at 4.03 eV.", "With the Fermi level at the valence-band top, the formation energy is 2.93 eV at a charge of 0. By these runs that charge is never stable.", "H₂ is taken as no richer than at 1000 K and 1 bar, and all else is at 0 K. Steam and hydrogen's other gaseous compounds are counted only as solids at 0 K, so in a crystal that hydrogen reduces easily the true formation energy is higher. With the Fermi level less than 1.79 eV above the valence-band top, or less than 0.48 eV below the conduction-band bottom, its energy is below zero, so it would form until it had pushed the Fermi level back.", "The remaining notes are on the crystal's structure and ground state.", "The crystal lies 66 meV per atom above another structure of this formula, one built by analogy with a form of Ho₃ScO₆, in space group R-3."]}, "run_times": {"this_property": ["Our DFT code, r²SCAN single point (20 atoms, 36 k-points): 12 s on 4 vCPUs (AMD EPYC).", "Our DFT code, HSE06 single point with band energies (20 atoms, 36 k-points, bands at 3 k-points): 87 s on 16 vCPUs (AMD EPYC).", "Our DFT code, r²SCAN single point with band energies (20 atoms, 64 k-points, bands at 4 k-points): 14 s on 4 vCPUs (AMD EPYC).", "Our DFT code, r²SCAN DFPT Γ-point phonons, permittivity and Born charges with their ground state (20 atoms, 36 k-points, further k-points of its own for the field's response): 52 s on 16 vCPUs (AMD EPYC).", "pydefect, finite-size charge corrections, 21 runs: 2 to 5 s each on 4 vCPUs, summing to 51 s.", "Its runs, timed or not, include those on the perfect crystal, and any on an element, but not those behind its hull of competing phases."]}}